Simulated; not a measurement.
{"formula": "YCoRuP2", "space_group": "I-4m2", "property": "optical response and colour of a metal", "method": {"name": "r²SCAN", "program": "dft", "known_error": "In our tests on 21 metals, its reflectance near 633 nm missed the measured one by 4 percentage points in the median, but by 19 to 28 in copper, TiN and AuAl₂, and in an earlier test by 38 in VN."}, "notes": ["The spectrum is that of independent particles, without local fields or spin–orbit coupling. The free electrons' damping isn't calculated, but taken as 0.1 eV. The transitions between bands are smeared by 0.1 eV, and their lifetimes, which would smooth peaks and dips, are left out.", "A reflectance is a flat surface's at normal incidence, and the colour is that of its mirror reflection in daylight. They and ε are means over polarisations. The film is free-standing and has that mean ε, and the sunlight is AM1.5G. The sphere is far smaller than the wavelength, and a value for a range is a mean over photon energy.", "The lowest plasmon is taken as the first energy at which ε₁ rises through zero with an ε₂ under 2, or under 5 if that zero is sharp. The strongest peak of energy loss can lie far higher. Over 8 eV ε₁ often grazes zero, so the plasmon can be many eV wide, and another zero could have counted. Its energy hasn't been tested against measurement.", "The remaining notes are on the crystal's structure and ground state.", "r²SCAN puts the magnetic metals Cr, Fe and Co too low in energy beside many of their compounds, so one that has been made can seem unstable, most of all where that element is among its competing phases."], "values": {"unscreened_plasma_energy_of_free_electrons_eV": 3.96, "least_unscreened_plasma_energy_over_polarisations_eV": 3.41, "polarisation_of_plasmon_and_onset": "along c", "lowest_plasmon_eV": 19.63, "interband_onset_eV": null, "reflectance_percent": {"450 nm": 45, "550 nm": 49, "633 nm": 48, "650 nm": 48}, "permittivity_at_633_nm": {"ε1": 5.0, "ε2": 16}, "interband_ε2": {"0.5 eV": 33, "0.75 eV": 33, "1 eV": 34, "1.25 eV": 25, "1.5 eV": 21, "2 eV": 16, "3 eV": 12, "5 eV": 8.6}, "colour_CIELAB": {"L*": 75, "a*": -3, "b*": 4, "C*": 4}, "sunlight_absorbed_by_an_opaque_piece_percent": 46, "daylight_through_a_10_nm_film_percent": 25, "width_of_hyperbolic_range_eV": 0.0, "absorption_of_a_small_sphere_in_water_um2_per_um3": {"400 to 700 nm": 16, "700 to 1350 nm": 5.6}, "mean_interband_ε2_from_800_to_2500_nm": 29}, "structure": {"cell": {"a": 3.87, "c": 9.698}, "sites": [["Y", "2a", 0, 0, 0], ["Co", "2c", 0, 0.5, 0.25], ["Ru", "2d", 0, 0.5, 0.75], ["P", "4e", 0, 0, 0.3776]], "relaxed_in": "r²SCAN", "starting_structure": "a calculated one from the Alexandria database"}, "ground_state": {"method": "r²SCAN", "program": "dft", "energy_above_hull_meV_per_atom": 62, "magnetic_order": "none"}, "notes_on_the_results": {"notes": ["The free electrons' plasma energy is 3.96 eV (3.4 across c and 4.9 along c). The plasmon is given for light polarised along c, where the crystal conducts best. That polarisation's ε₁ first rises through zero at 2.07 eV, but with an ε₂ of 12 that is too damped to count as a plasmon. The lowest zero that is sharp, or has little loss, is the plasmon at 19.63 eV.", "For light polarised along c, the ε₂ of the transitions between bands is already over 1 at 0.3 eV, the lowest energy that is looked at, so no onset is given. A clear window, in which it stays under 1 just above the plasmon, is looked for only where the plasmon lies under 5 eV.", "At 633 nm, by axis, ε is 8.2 + 18i across c and −1.3 + 12i along c.", "The absorption of a small sphere of it in water has no strong, clear peak between 0.5 and 5 eV, but rises to 46 μm² per μm³ by 5 eV. The sphere's plasmon needs ε₁ near −3.5 and a small ε₂.", "From 0.56 eV to 2.06 eV, ε₁ is negative for one polarisation and positive for another, and that is the widest of several such stretches. But to count as hyperbolic it has to be larger in size than ε₂ in both, and no such range is 0.05 eV wide. Within that stretch it comes nearest at 0.87 eV, where ε is 15 + 29i across c and −22 + 43i along c."]}, "run_times": {"this_property": ["r²SCAN single point with independent-particle optics (5 atoms, 864 k-points, 66 bands, k·p interpolation between the k-points): 55 s on 4 vCPUs (AMD EPYC)."]}}